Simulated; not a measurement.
{"formula": "Zr9Mo4Rh", "space_group": "P6_3/mmc", "property": "electric field gradients and quadrupole couplings", "method": {"name": "r²SCAN", "program": "dft", "known_error": "In our tests on 74 crystals, 83 quadrupole couplings of various elements lay typically 10% from the measured ones, and within 25% four times in five, though small ones can be far off."}, "notes": ["The gradients are for atoms at rest. Vzz is the tensor's principal value of largest size. A coupling is the size of eQVzz/h, for the isotope's tabulated quadrupole moment Q (Stone, IAEA, INDC(NDS)-0833, 2021). A site's number counts its element's sites in the structure's order."], "caution": "Some of these results are doubtful; see the notes after them.", "structure": {"cell": {"a": 8.859, "c": 8.45}, "sites": [["Zr", "6h", 0.5434, 0.0868, 0.25], ["Zr", "12k", 0.1979, 0.3958, 0.0543], ["Mo", "2a", 0, 0, 0], ["Mo", "6h", 0.8907, 0.7814, 0.25], ["Rh", "2c", "1/3", "2/3", 0.25]], "relaxed_in": "r²SCAN", "starting_structure": "a guess, made by putting other elements into another crystal's structure, and relaxing or resizing it with learned potentials"}, "values": {"sites": {"Zr1": {"Vzz_1e21_V_per_m2": -8.4, "asymmetry": 0.47, "isotope": "91Zr", "quadrupole_coupling_size_MHz": 35.7, "highest_NQR_line_MHz": 10.3}, "Zr2": {"Vzz_1e21_V_per_m2": -3.87, "asymmetry": 0.7, "isotope": "91Zr", "quadrupole_coupling_size_MHz": 16.5, "highest_NQR_line_MHz": 4.58}, "Mo1": {"Vzz_1e21_V_per_m2": 8.64, "asymmetry": 0.0, "Vzz_axis": "along c", "isotope": "95Mo", "quadrupole_coupling_size_MHz": 4.6, "highest_NQR_line_MHz": 1.38}, "Mo2": {"Vzz_1e21_V_per_m2": 3.54, "asymmetry": 0.63, "Vzz_axis": "along c", "isotope": "95Mo", "quadrupole_coupling_size_MHz": 1.88, "highest_NQR_line_MHz": 0.53}, "Rh": {"Vzz_1e21_V_per_m2": 13.2, "asymmetry": 0.0}}}, "ground_state": {"method": "r²SCAN", "program": "dft", "energy_above_hull_meV_per_atom": 6, "magnetic_order": "none"}, "notes_on_the_results": {"notes": ["By Löwdin's projections, Mo1's d orbitals hold 5.36 electrons, and dxy + dx²−y² − (dxz + dyz)/2 − dz² is −0.06, with z along the axis of Vzz; Mo2's d orbitals hold 5.41 electrons, and dxy + dx²−y² − (dxz + dyz)/2 − dz² is −0.01, with z along the axis of Vzz. These counts move charge from anions to cations, so they compare only between sites with like neighbours, and to about 0.03 electron. A positive imbalance makes Vzz more positive, but uneven p orbitals, which aren't counted, often outweigh it.", "At Zr1, Zr2 and Rh, a coarser mesh of k-points may change the gradient by up to a quarter, or by 0.04 × 10²¹ V/m² where it is small."]}, "run_times": {"this_property": ["r²SCAN single point with electric field gradients, 2 runs (28 atoms): 19 s (5×5×5 k-mesh) and 28 s (6×6×6 k-mesh) on 16 vCPUs (Intel Xeon).", "r²SCAN single point (28 atoms, 6×6×6 k-mesh): 61 s on 16 vCPUs (Intel Xeon).", "Together these used 29 vCPU-minutes."]}}